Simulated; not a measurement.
{"formula": "Ba4InO", "space_group": "Cmcm", "property": "one free layer's structure and bands, and the energy to peel it off the crystal", "method": {"name": "r²SCAN+rVV10", "program": "dft", "known_error": "Layers with moments or a Hubbard U are all but untested against measurement, and in our tests of r²SCAN+rVV10 on others its exfoliation energies lay within the wide scatter of measurements for three crystals and 35% under the one measurement for a fourth, and of gapless layers only graphene has been compared, whose work function it put 0.3 eV too low."}, "notes": ["Those differ slightly, which adds to the error of any difference between the runs, and can by itself fail a check.", "Energies are for each Å² that the layer has in the crystal.", "The layer's values leave out spin–orbit coupling.", "The free layer keeps the order of spins that it has within the crystal, and no other was tried.", "r²SCAN can give a metal moments that the real one lacks, so the layer's may be false, and so may the bands that it has with them.", "The layer was relaxed with about 14 Å of vacuum between its images, keeping its symmetry, and wasn't tested for distortions or unstable vibrations. Its cell is converged to about 0.3% by its stress, with any steps made between relaxations in fixed cells.", "The space group and the ground state are the bulk crystal's, as are the sizes of the errors in the later notes, though their warnings about the method hold for the layer too.", "The remaining notes are on the crystal's structure and ground state.", "r²SCAN+rVV10 can give a metal moments that are too large, or that the real one lacks, and can choose the wrong order."], "caution": "Some of these results are doubtful; see the notes after them.", "values": {"exfoliation_energy_meV_per_Å2": 44.9, "exfoliation_energy_meV_per_atom": 162, "layer_band_gap_eV": 0.0, "layer_states_at_fermi_level_per_eV_per_atom": 0.2, "layer_band_overlap_eV": 0.14, "layer_work_function_eV": 2.24, "layer_magnetic_order": "ferromagnetic", "layer_net_moment_μB_per_formula_unit": 1.01, "layer_thickness_between_outermost_nuclei_Å": 7.66, "layer_strain_when_freed_percent": {"least": -5.9, "greatest": 1.6}, "layer_spacing_in_the_crystal_Å": 10.11, "shortest_contact_between_layers_Å": 3.89}, "structure": {"free_layer": {"layer_group_in_its_standard_setting": "pmma", "cell": {"a": 5.253, "b": 7.883, "gamma": 90.0}, "columns": ["element", "x", "y", "height_Å"], "atoms": [["Ba", 0.0, 0.5001, -3.828], ["Ba", 0.0, 0.9999, -3.828], ["Ba", 0.5, 0.75, -1.722], ["Ba", 0.0, 0.0, 0.0], ["Ba", 0.0, 0.5, 0.0], ["Ba", 0.5, 0.25, 1.722], ["Ba", 0.0, 0.0001, 3.828], ["Ba", 0.0, 0.4999, 3.828], ["In", 0.5, 0.25, -2.012], ["In", 0.5, 0.75, 2.012], ["O", 0.0, 0.75, -2.109], ["O", 0.0, 0.25, 2.109]], "relaxed_in": "r²SCAN+rVV10"}, "bulk_crystal": {"cell": {"a": 5.581, "b": 20.223, "c": 7.759}, "sites": [["Ba", "4a", 0, 0, 0], ["Ba", "4c", 0, 0.4165, 0.25], ["Ba", "8f", 0, 0.1831, 0.0014], ["In", "4c", 0, 0.605, 0.25], ["O", "4c", 0, 0.9062, 0.25]], "relaxed_in": "r²SCAN+rVV10", "starting_structure": "a calculated one from the Alexandria database"}}, "ground_state": {"method": "r²SCAN+rVV10", "program": "dft", "energy_above_hull_meV_per_atom": 27, "magnetic_order": "ferromagnetic", "kind_of_order_is_decided_in_this_method": false}, "notes_on_the_results": {"notes": ["The layer's bands overlap only slightly, and the method makes gaps too narrow, so the real layer may have one.", "The shortest contact between the crystal's layers is Ba–Ba, which may be partly a chemical bond, unlike those in the van der Waals crystals of our tests."]}, "run_times": {"this_property": ["r²SCAN+rVV10 single point, 7 runs (12 atoms, 490 k-points, spin-polarised): 64 s to 2.5 min each on 16 vCPUs, summing to 12 min.", "r²SCAN+rVV10 single point, 3 runs (12 atoms, spin-polarised, cell with vacuum): from 82 s (70 k-points) to 3.0 min (77 k-points) on 16 vCPUs (AMD EPYC), summing to 5.8 min.", "r²SCAN+rVV10 relaxation in a fixed cell, 7 runs (12 atoms, 70 k-points, spin-polarised, cell with vacuum): from 2.0 min (3 steps) to 5.8 min (6 steps) on 16 vCPUs, summing to 25 min.", "r²SCAN+rVV10 single point with band energies, 3 runs (12 atoms, 77 k-points, spin-polarised, cell with vacuum): from 88 s (bands at 35 k-points) to 4.6 min (bands at 100 k-points) on 16 vCPUs (AMD EPYC), summing to 7.9 min.", "Together these used 14 vCPU-hours."]}}